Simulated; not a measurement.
{"formula": "UN", "space_group": "R-3m", "property": "Bader charges", "method": {"name": "r²SCAN, with Bader's analysis of the density", "program": "our DFT code", "known_error": "In our tests on over 100 crystals, our DFT code's and VASP's mean charges of an element differed by 0.01 e in the median, and by about 0.3 e at most, in perchlorates, where our DFT code's match a calculation with all the electrons."}, "notes": ["A Bader charge is not an oxidation state: in a salt it's usually smaller, and in an alloy it also counts how the atoms share the space.", "Our own script averages the atoms' charges, and gives any maximum of the density on a bond between two like atoms of a non-metal or metalloid to those atoms.", "Electrons between the atoms, as in an electride, count as an atom's unless the density has a maximum there.", "The values leave out spin–orbit coupling.", "The remaining notes are on the crystal's structure and ground state.", "DFT can miss strong correlation in the 5f bands of uranium, so the real states at the Fermi level may be quite different.", "r²SCAN can give a metal moments that are too large, or that the real one lacks, and can choose the wrong order."], "caution": "The crystal's structure or ground state is in some doubt; see the notes after the results.", "values": {"mean_charges_e": {"U": 1.75, "N": -1.75}, "mean_basin_volumes_Å3": {"U": 17.9, "N": 11.6}}, "structure": {"cell": {"a": 3.412, "c": 8.805}, "sites": [["U", "3a", 0, 0, 0], ["N", "3b", 0, 0, 0.5]], "relaxed_in": "r²SCAN", "starting_structure": "a measured one from the Crystallography Open Database"}, "ground_state": {"method": "r²SCAN", "program": "our DFT code", "energy_above_hull_meV_per_atom": 0, "magnetic_order": "antiferromagnetic"}, "notes_on_the_results": {"notes": ["The remaining notes are on the crystal's structure and ground state.", "The crystal's relaxation began in space group Fm-3m with 2 atoms in the primitive cell, and didn't keep that symmetry.", "A partly filled 5f shell has several states in r²SCAN, and a calculation can end in one that is up to 0.1 eV per atom above the lowest, with another gap and another ranking of the magnetic orders. In our tests, r²SCAN's volumes for metals with moments on uranium ran from 4% too small to 7% too large. An order of the 5f electrons can distort a crystal far more here than it really does: in our tests it strained a cubic one by 3.5%. In our tests against measurement, r²SCAN bound U₂N₃ too strongly, by 0.12 to 0.15 eV per atom, though it had UN's formation energy right.", "The ground state's moments on uranium are the spins alone, without the orbital moments that spin–orbit coupling brings. The real moments on uranium, and their order, may be quite different, and in many such metals they vanish.", "Against the structure on which the magnetic orders were first compared, the lowest one's relaxation strains the crystal by up to 4.0%.", "Spin–orbit coupling takes the ground state's density of states at the Fermi level from 0.60 to 0.73 per eV per atom."]}, "run_times": {"this_property": ["Our DFT code, r²SCAN single point with Bader charges (4 atoms, 4,000 k-points, spin-polarised): 32 s on 16 vCPUs (AMD EPYC)."]}}